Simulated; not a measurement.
{"formula": "Zr2Mo3Ir", "space_group": "P6_3/mmc", "property": "orbital make-up of the electronic states", "method": {"name": "r²SCAN, with Löwdin's projections of the states", "program": "our DFT code", "known_error": "In our tests on 61 crystals, our DFT code and VASP agreed within 0.05 eV on a centre and 1 point on a share nine times in ten, but another choice of orbitals often changes a share by 10 to 60% of itself, and typically moves a centre by 0.1 eV, or by 0.3 for an early metal's d and 0.7 for a metal's p."}, "notes": ["Our DFT code projects the states on free atoms' orbitals, made orthogonal by Löwdin's method, and our own script averages over energy, so counts and shares are approximate.", "A shell's centre is the mean energy of the middle 80% of its filled states, over all its element's atoms, and its marks are the means around their 10% and 90% points. Its count includes its share of the bonds, so a formally empty shell has one too.", "Energies are from the Fermi level, and states are counted down to −12 eV, or −17 for Zr 4d and Mo 4d. A shell may have gaps between its marks, so its centre is a mean and needn't be a level. Weight in a distant band can pull a mark far out, and the centre too.", "Densities of states are of both spins, and are converged to about 5%, except beside narrow peaks and in dips. Those at the Fermi level are averaged over about 0.1 eV, so beside a steep edge they take in its tail.", "The rest of the states lies in shells that aren't named, such as most elements' outer s, or in no orbital, as between the atoms. Most metals' empty p shells aren't projected on, so their neighbours' counts and shares take in part of that weight.", "These states are calculated without spin–orbit coupling, which would split Ir 5d."], "structure": {"cell": {"a": 5.214, "c": 9.043}, "sites": [["Zr", "4f", "1/3", "2/3", 0.0592], ["Mo", "6h", 0.8292, 0.6584, 0.25], ["Ir", "2a", 0, 0, 0]], "relaxed_in": "r²SCAN", "starting_structure": "a calculated one, made by putting other elements into a structure from the Materials Project or the Crystallography Open Database and relaxing it with the learned potential PET-OMat"}, "values": {"filled_shells": {"Zr 4d": {"electrons_per_atom": 2.9, "centre_eV": -2.09, "lower_mark_eV": -4.3, "upper_mark_eV": -0.5}, "Mo 4d": {"electrons_per_atom": 5.3, "centre_eV": -2.5, "lower_mark_eV": -4.6, "upper_mark_eV": -0.7}, "Ir 5d": {"electrons_per_atom": 7.8, "centre_eV": -3.37, "lower_mark_eV": -4.6, "upper_mark_eV": -1.2}}, "states_at_the_fermi_level_per_eV_per_atom": 0.84, "mean_states_per_eV_per_atom_in_ranges_from_the_fermi_level": {"−1.5 to 0 eV": 0.9, "−0.3 to 0 eV": 0.85, "0 to 0.3 eV": 0.73, "0 to 1.5 eV": 0.79}, "shares_at_the_fermi_level_percent": {"Mo 4d": 49, "Zr 4d": 29, "Ir 5d": 13, "the rest": 9}, "states_at_the_fermi_level_per_eV_per_atom_of_its_element": {"Zr 4d": 0.72, "Mo 4d": 0.82, "Ir 5d": 0.68}}, "ground_state": {"method": "r²SCAN", "program": "our DFT code", "energy_above_hull_meV_per_atom": 26, "magnetic_order": "none"}, "notes_on_the_results": {"notes": ["Within 1.5 eV of the Fermi level the density of states, per eV and atom and averaged over about 0.1 eV, is highest (1.32) at −0.90 eV. Within 1.5 eV of the Fermi level it is lowest (0.29) at +1.40 eV."]}, "run_times": {"this_property": ["Our DFT code, r²SCAN single point with density of states (12 atoms, 256 k-points, 1,800-point k-mesh for the density of states): 45 s on 16 vCPUs (Intel Xeon)."]}}